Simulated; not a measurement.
{"formula": "Ni2P", "space_group": "P-62m", "property": "relaxed structure and ground state", "method": {"name": "BEEF-vdW", "program": "VASP 6.6.1", "in_general": "The crystal is relaxed with density functional theory in VASP, a plane-wave PAW code, using BEEF-vdW, a nonlocal van der Waals functional that was trained on molecules, solids and surfaces, with spin. DFT starts from a learned potential's guess (PET-MAD or PET-OMat) where that lies near the starting structure, and from the starting structure too where the guess goes far. A few collinear magnetic orders are tried wherever a moment survives, and the relaxation keeps the starting symmetry unless such an order lowers it. All this is at 0 K, for perfectly ordered crystals, without zero-point energy, spin–orbit coupling or a Hubbard U. VASP gives the energies, forces and stresses, and our own optimiser moves the atoms and the cell, with the stress corrected for the finite cutoff."}, "values": {"volume_Å3_per_atom": 11.31, "density_g_per_cm3": 7.26, "formation_energy_eV_per_atom": -0.441, "band_gap_eV": 0.0, "magnetic_order": "none"}, "structure": {"cell": {"a": 5.899, "c": 3.379}, "sites": [["Ni", "3f", 0.3999, 0, 0], ["Ni", "3g", 0.7405, 0, 0.5], ["P", "1a", 0, 0, 0], ["P", "2d", "1/3", "2/3", 0.5]], "relaxed_in": "BEEF-vdW", "starting_structure": "a measured one from the Crystallography Open Database", "before_relaxation": {"space_group": "P-62m", "cell": {"a": 5.859, "c": 3.382}, "sites": [["Ni", "3f", 0.4043, 0, 0], ["Ni", "3g", 0.7425, 0, 0.5], ["P", "1a", 0, 0, 0], ["P", "2d", "1/3", "2/3", 0.5]]}}, "measured": ["Measured at an unlisted temperature: a = 5.859 Å and c = 3.382 Å (Arkiv foer Kemi 23, 335, 1965; COD 1537576). The relaxed volume is 1.3% larger. In the measured cell, the relaxed fractional coordinates put every atom within 0.03 Å of its measured place."], "notes_on_the_results": {"notes": ["Relaxed Ni₂P: space group P-62m, 9 atoms in the primitive cell, 11.31 Å³ per atom, 7.26 g/cm³", "Neighbours: Ni1 has 5 P (1 at 2.36 and 4 at 2.47 Å) and 6 Ni (2 at 2.62 and 4 at 2.67 Å). Ni2 has 4 P (2 at 2.22 and 2 at 2.28 Å) and 8 Ni (2 at 2.62, 2 at 2.65 and 4 at 2.67 Å) [NiP₄ tetrahedron, angles 96 to 115°]. P1 has 9 Ni (6 at 2.28 and 3 at 2.36 Å) [PNi₉ tricapped trigonal prism]. P2 has 9 Ni (3 at 2.22 and 6 at 2.47 Å) [PNi₉ tricapped trigonal prism].", "Formation energy: −0.441 eV per atom, from ferromagnetic fcc Ni (space group Fm-3m) and black P (space group Cmce; measured enthalpies usually start from red P or else from white P, which lies higher).", "Magnetism: no moments. No lower state came from starting with parallel spins.", "Band gap (BEEF-vdW): none, so it is a metal. The density of states at the Fermi level, averaged over about 0.1 eV, is 0.72 per eV per atom."]}, "run_times": {"this_calculation": ["VASP, BEEF-vdW single point, 4 runs (9 atoms): from 43 s (270 k-points, light settings) to 88 s (270 k-points, spin-polarised, light settings) on 16 vCPUs, summing to 4.5 min.", "The learned potential PET-OMat, finite-difference Hessian to precondition DFT's relaxation, 2 runs (9 atoms): 8 s each on 4 vCPUs (AMD EPYC).", "VASP, BEEF-vdW relaxation, 2 runs (9 atoms, 3 steps): 2.9 min (225 k-points) and 3.5 min (588 k-points) on 16 vCPUs (Intel Xeon).", "VASP, BEEF-vdW single point with band energies (9 atoms, 588 k-points, bands at 120 k-points): 3.9 min on 16 vCPUs (AMD EPYC).", "Together these used 3.9 vCPU-hours."]}}